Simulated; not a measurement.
{"formula": "PdPt2Ga2", "space_group": "C2/m", "property": "plasma frequency and Fermi velocity", "method": {"name": "r²SCAN", "program": "The DFT code and BoltzTraP2 26.3.1", "known_error": "In our tests on 28 metals, its plasma frequencies missed the measured ones by 13% in the median and were mostly too high, most of all in the magnets Fe and FeSn, at 1.7 and 2.6 times the measured."}, "notes": ["BoltzTraP2 interpolated the bands from 753 irreducible k-points. The sums over the Fermi surface are at 300 K, without spin–orbit coupling. The plasma frequency is Drude's, unscreened. All electrons are taken to have one mean free path λ, which isn't calculated. Correlations that make electrons heavier are left out."], "values": {"plasma_frequency_eV": 6.48, "rms_fermi_velocity_1e5_m_per_s": 10.2, "resistivity_times_mean_free_path_1e-16_ohm_m2": 12.3, "lowest_plasma_frequency_eV": 5.1, "highest_plasma_frequency_eV": 8.0, "resistivity_times_mean_free_path_along_best_axis_1e-16_ohm_m2": 8.12, "resistivity_times_mean_free_path_along_worst_axis_1e-16_ohm_m2": 19.2}, "structure": {"cell": {"a": 7.737, "b": 4.131, "c": 5.095, "beta": 102.63}, "sites": [["Pd", "2a", 0, 0, 0], ["Pt", "4i", 0.3059, 0, 0.6917], ["Ga", "4i", 0.3616, 0, 0.2179]], "relaxed_in": "r²SCAN", "starting_structure": "a calculated one from the Alexandria database"}, "ground_state": {"method": "r²SCAN", "program": "dft", "energy_above_hull_meV_per_atom": 42, "magnetic_order": "none"}, "notes_on_the_results": {"notes": ["The plasma frequency is 8.00 eV at 16° from a, 6.00 along b and 5.10 at 16° from the normal to the ab plane, with a root mean square of 6.48. On their own k-mesh, these sums have 0.24 states per eV and atom at the Fermi level.", "The resistivity times λ is 8.12 × 10⁻¹⁶ Ω m² at 18° from a, 14.6 along b and 19.2 at 18° from the normal to the ab plane, with a harmonic mean of 12.3."]}, "run_times": {"this_property": ["r²SCAN single point with band energies, 2 runs (5 atoms, 576 k-points): 20 s (bands at 262 k-points) and 23 s (bands at 320 k-points) on 4 vCPUs.", "r²SCAN single point with band energies (5 atoms, 576 k-points, bands at 753 k-points): 11 s on 16 vCPUs (AMD EPYC).", "BoltzTraP2, band interpolation and Boltzmann transport, 2 runs (5 atoms): 7 s (3 bands, 262 irreducible k-points) and 9 s (4 bands, 753 irreducible k-points) on 4 vCPUs (AMD EPYC).", "Together these used 6.9 vCPU-minutes."]}}